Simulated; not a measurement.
{"formula": "Pd5Zn", "space_group": "C2/m", "property": "Bader charges", "method": {"name": "r²SCAN, with Bader's analysis of the density", "program": "our DFT code", "known_error": "In our tests on over 100 crystals, our DFT code's and VASP's mean charges of an element differed by 0.01 e in the median, and by about 0.3 e at most, in perchlorates, where our DFT code's match a calculation with all the electrons."}, "notes": ["A Bader charge is not an oxidation state: in a salt it's usually smaller, and in an alloy it also counts how the atoms share the space.", "Our own script averages the atoms' charges, and gives any maximum of the density on a bond between two like atoms of a non-metal or metalloid to those atoms.", "Electrons between the atoms, as in an electride, count as an atom's unless the density has a maximum there."], "values": {"mean_charges_e": {"Pd": -0.11, "Zn": 0.56}, "mean_basin_volumes_Å3": {"Pd": 15.3, "Zn": 11.1}}, "structure": {"cell": {"a": 11.78, "b": 2.787, "c": 5.508, "beta": 103.73}, "sites": [["Pd", "2a", 0, 0, 0], ["Pd", "4i", 0.3367, 0, 0.6645], ["Pd", "4i", 0.3372, 0, 0.1741], ["Zn", "2c", 0, 0, 0.5]], "relaxed_in": "r²SCAN", "starting_structure": "a calculated one from the Open Quantum Materials Database"}, "ground_state": {"method": "r²SCAN", "program": "our DFT code", "energy_above_hull_meV_per_atom": 17, "magnetic_order": "none"}, "notes_on_the_results": {"notes": ["The remaining notes are on the crystal's structure and ground state.", "Another structure of this formula, one from OQMD in space group Cmmm, lies 14 meV per atom below the crystal."]}, "run_times": {"this_property": ["Our DFT code, r²SCAN single point with Bader charges (6 atoms, 972 k-points): 53 s on 4 vCPUs (Intel Xeon)."]}}